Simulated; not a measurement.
{"formula": "Sr2AcTaN4", "space_group": "Pmn2_1", "property": "electric field gradients and quadrupole couplings", "method": {"name": "r²SCAN", "program": "dft", "known_error": "In our tests on 74 crystals, 83 quadrupole couplings of various elements lay typically 10% from the measured ones, and within 25% four times in five, though small ones can be far off."}, "notes": ["The gradients are for atoms at rest. Vzz is the tensor's principal value of largest size. A coupling is the size of eQVzz/h, for the isotope's tabulated quadrupole moment Q (Stone, IAEA, INDC(NDS)-0833, 2021). A site's number counts its element's sites in the structure's order.", "Spin–orbit coupling is left out, which can move the gradients at and beside Ta. In our tests it moved some heavy elements' by next to nothing, and Bi's in Bi₂Se₃ by over half.", "We haven't compared a gradient at Ac with measurement, so the known error doesn't cover it.", "The remaining notes are on the crystal's structure and ground state.", "The gap in r²SCAN is typically 20 to 30% too narrow, by our tests."], "caution": "Some of these results are doubtful; see the notes after them.", "values": {"sites": {"Sr": {"Vzz_1e21_V_per_m2": -5.24, "asymmetry": 0.5, "isotope": "87Sr", "quadrupole_coupling_size_MHz": 38.6, "highest_NQR_line_MHz": 6.31}, "Ac": {"Vzz_1e21_V_per_m2": -13.9, "asymmetry": 0.28}, "Ta": {"Vzz_1e21_V_per_m2": 17.7, "asymmetry": 0.46, "isotope": "181Ta", "quadrupole_coupling_size_MHz": 1359, "highest_NQR_line_MHz": 285}, "N1": {"Vzz_1e21_V_per_m2": -1.72, "asymmetry": 0.5, "Vzz_axis": "at 13° to its shortest bond (to Ta)", "isotope": "14N", "quadrupole_coupling_size_MHz": 0.85, "highest_NQR_line_MHz": 0.744}, "N2": {"Vzz_1e21_V_per_m2": 0.7, "asymmetry": 0.31, "Vzz_axis": "at 80° to its shortest bond (to Ta)", "isotope": "14N", "quadrupole_coupling_size_MHz": 0.344, "highest_NQR_line_MHz": 0.285}, "N3": {"Vzz_1e21_V_per_m2": -1.52, "asymmetry": 0.95, "Vzz_axis": "towards a neighbouring Ta", "isotope": "14N", "quadrupole_coupling_size_MHz": 0.752, "highest_NQR_line_MHz": 0.742}}}, "structure": {"cell": {"a": 7.821, "b": 7.108, "c": 5.802}, "sites": [["Sr", "4b", 0.2443, 0.164, 0], ["Ac", "2a", 0, 0.3647, 0.4974], ["Ta", "2a", 0, 0.6793, 0.9743], ["N", "2a", 0, 0.4081, 0.0492], ["N", "2a", 0, 0.6817, 0.6424], ["N", "4b", 0.2147, 0.8077, 0.0615]], "relaxed_in": "r²SCAN", "starting_structure": "a calculated one from the Alexandria database"}, "ground_state": {"method": "r²SCAN", "program": "dft", "energy_above_hull_meV_per_atom": 3, "magnetic_order": "none"}, "notes_on_the_results": {"notes": ["By Löwdin's projections, N1's p orbital along the axis of Vzz holds 1.41 electrons, and the two across it 1.39 each on average; N2's p orbital along the axis of Vzz holds 1.37 electrons, and the two across it 1.39 each on average; N3's p orbital along the axis of Vzz holds 1.41 electrons, and the two across it 1.40 each on average. These counts move charge from anions to cations, so they compare only between sites with like neighbours, and to about 0.03 electron. In our tests an imbalance of under 0.2 electron followed the gradient poorly.", "Where the asymmetry is near 1, Vzz's sign and axis say little."]}, "run_times": {"this_property": ["r²SCAN single point with electric field gradients (16 atoms, 120 k-points): 72 s on 4 vCPUs (Intel Xeon).", "r²SCAN single point (16 atoms, 120 k-points): 91 s on 4 vCPUs (Intel Xeon).", "Together these used 11 vCPU-minutes."]}}